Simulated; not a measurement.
{"formula": "AgBr4Cl", "space_group": "P-1", "property": "refractive index and optical absorption", "method": {"name": "r²SCAN+rVV10 by independent particles, moved to HSE06's gap, without excitons, local fields, phonons or spin–orbit coupling", "program": "dft", "known_error": "In our tests on 54 crystals with direct gaps over 1.2 eV, it missed the refractive index measured below the gap by 3% on average, while Abbe numbers were about a quarter too high, and absorption near the edge was often only half the measured."}, "notes": ["Local fields, which are strong in a molecule or a molecular ion, would lower the index most along its bonds, and can halve the birefringence.", "The onsets share the error of HSE06's gap. In our tests on 80 compounds of Cu or Ag, HSE06 missed the measured gap by 0.35 eV on average, and was usually too narrow.", "Coordinates of k are in the reciprocal axes of the conventional cell.", "The remaining notes are on the crystal's structure and ground state.", "r²SCAN+rVV10 puts Cu's and Ag's filled d levels too high, so such a compound's gap is typically 1 to 2 eV too narrow, and can close."], "caution": "The crystal's structure or ground state is in some doubt; see the notes after the results.", "values": {"refractive_index_at_long_wavelengths": 2.33, "electronic_permittivity": 5.41, "refractive_index_at_589_nm": 2.6, "refractive_index_at_589_nm_by_polarisation": {"at 29° from b": 1.86, "at 47° from a": 2.75, "at 32° from c": 3.03}, "birefringence_at_long_wavelengths": 0.843, "birefringence_at_589_nm": 1.173, "abbe_number": null, "onset_of_direct_absorption_at_1_per_μm_eV": 2.4, "onset_above_band_gap_eV": 0.14, "onset_of_direct_absorption_at_10_per_μm_eV": 2.65, "direct_absorption_at_589_nm_per_μm": 0, "efficiency_of_an_ideal_solar_cell_0.5_μm_thick_by_direct_absorption_percent": 13.4}, "structure": {"cell": {"a": 5.557, "b": 8.069, "c": 8.274, "alpha": 103.3, "beta": 93.48, "gamma": 102.48}, "sites": [["Ag", "2i", 0.2027, 0.3242, 0.0592], ["Br", "2i", 0.1575, 0.051, 0.7768], ["Br", "2i", 0.2441, 0.1413, 0.3077], ["Br", "2i", 0.297, 0.6769, 0.9957], ["Br", "2i", 0.2901, 0.6544, 0.3134], ["Cl", "2i", 0.2974, 0.6329, 0.5884]], "relaxed_in": "r²SCAN+rVV10", "starting_structure": "a calculated one from the Alexandria database"}, "ground_state": {"method": "r²SCAN+rVV10", "program": "dft", "energy_above_hull_meV_per_atom": 70, "magnetic_order": "none"}, "notes_on_the_results": {"notes": ["Every transition is moved up by 0.92 eV, which makes the least direct gap 2.34 eV, as in HSE06. The band gap in HSE06 is 2.26 eV, and without phonons nothing is absorbed between the two.", "The transition across r²SCAN+rVV10's least direct gap, at the zone-boundary point k = (0.5, 0, −0.5), is weak: its Kane energy 2|p|²/m is 0.04 eV, as a mean over polarisations. That is summed over the 2 transitions within about 0.03 eV of the lowest. The first transition at that point whose mean Kane energy is 1 eV or more lies 1.16 eV higher.", "Some polarisation reaches 1 per μm at 2.37 eV, and at 2.71 eV all of them do, a spread of 0.34 eV. The first polarisation lies at 29° from a and the last at 24° from b, 81° apart.", "Up to 9 eV, the mean ε₂, smoothed by 0.1 eV, has peaks of 9.4 at 3.9 eV and 3.3 at 6.0 eV.", "The mean index rises by 0.4591 from 656 to 486 nm, for an Abbe number of 3.5, which doesn't count, since the crystal absorbs at or near those wavelengths.", "Sunlight (AM1.5G) offers 9.6 mA/cm² above the band gap of 2.26 eV, of which a film 500 nm thick on a mirror, with no reflection at its front, absorbs 7.5 by direct transitions. With only the radiative loss of a perfect absorber with that gap, a film's efficiency would be 13.4%.", "The remaining notes are on the crystal's structure and ground state.", "The crystal's relaxation moved far from the starting structure.", "The crystal's strongest bonds, judged by their lengths, formed layers before its relaxation, and now form a three-dimensional network."]}, "run_times": {"this_property": ["HSE06 single point with band energies (12 atoms, 45 k-points, bands at 10 k-points): 24 s on 32 vCPUs (Intel Xeon).", "r²SCAN+rVV10 single point with independent-particle optics (12 atoms, 60 k-points, 116 bands, k·p interpolation between the k-points): 46 s on 16 vCPUs (Intel Xeon).", "r²SCAN+rVV10 single point with independent-particle optics (12 atoms, 60 k-points, 1 k-point for the optics, 20 empty bands): 11 s on 16 vCPUs (AMD EPYC).", "Together these used 28 vCPU-minutes."]}}